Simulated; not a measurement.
{"formula": "Fe3B7O13Cl", "space_group": "R3c", "property": "relaxed structure and formation energy", "method": {"name": "r²SCAN+U (U = 2.5 eV on Fe)", "program": "dft", "known_error": "On oxides and halides with a U in our tests, it missed measured formation enthalpies by 0.03 eV per atom and volumes by 1% on average. Its competing phases and elements may have used any of our builds. Put on one zero, their energies agreed within 0.13 meV per atom in nine of ten, but about one magnetic run in fifty ended in another state."}, "notes": ["A learned potential took the relaxation's first steps, and DFT finished it. No distortion of lower symmetry was looked for, except any that an order of spins or orbitals brings, so the crystal may be unstable against one.", "The hull is built from a list of measured and predicted phases of these elements, in the same method. Most of those were relaxed by a learned potential and then loosely by DFT, which in a few left the potential's cell as it was.", "The energies of the metals with a U, and of O₂, F₂ and Cl₂, each have a shift that is fitted to measured formation enthalpies.", "A label such as B1 counts that element's sites, in the structure's order.", "Our list of phases has no other structure of this formula, so none was compared.", "In our tests on oxides, the gap in r²SCAN with a U missed measured ones by 0.5 eV on average, and was about as often too wide as too narrow.", "r²SCAN+U can choose the wrong magnetic order, or give one to a crystal that really has none."], "caution": "Some of these results are doubtful; see the notes after them.", "structure": {"cell": {"a": 8.639, "c": 21.053}, "sites": [["Fe", "18b", 0.0381, 0.5184, 0], ["B", "6a", 0, 0, 0.1094], ["B", "18b", 0.0051, 0.501, 0.2558], ["B", "18b", 0.0997, 0.2023, 0.4773], ["O", "6a", 0, 0, 0.493], ["O", "18b", 0.0009, 0.1591, 0.612], ["O", "18b", 0.0231, 0.2246, 0.9185], ["O", "18b", 0.0303, 0.4443, 0.6943], ["O", "18b", 0.0752, 0.3786, 0.1354], ["Cl", "6a", 0, 0, 0.2738]], "relaxed_in": "r²SCAN+U (U = 2.5 eV on Fe)", "before_relaxation": {"source": "a measured one from the Crystallography Open Database", "space_group": "R3c", "cell": {"a": 8.623, "c": 21.05}, "sites": [["Fe", "18b", 0.0369, 0.5175, 0], ["B", "6a", 0, 0, 0.1081], ["B", "18b", 0.0042, 0.5012, 0.2556], ["B", "18b", 0.1002, 0.2029, 0.4774], ["O", "6a", 0, 0, 0.4942], ["O", "18b", 0.0008, 0.1593, 0.6114], ["O", "18b", 0.0231, 0.2234, 0.9184], ["O", "18b", 0.0288, 0.4421, 0.6942], ["O", "18b", 0.0742, 0.3779, 0.1358], ["Cl", "6a", 0, 0, 0.2726]]}}, "values": {"formation_energy_eV_per_atom": -2.391, "energy_above_hull_meV_per_atom": 0, "band_gap_eV": 3.42, "gap_is_direct": false, "least_direct_gap_eV": 3.44, "density_g_per_cm3": 3.56, "volume_Å3_per_atom": 9.45, "magnetic_order": "antiferromagnetic", "kind_of_order_is_decided_in_this_method": true, "net_moment_μB_per_formula_unit": 0.0, "dimensions_of_bonding": 3, "is_polar": true, "nearest_neighbours_Å": {"B–O": 1.37, "Fe–O": 2.02, "Fe–Cl": 2.54}, "neighbours": {"Fe": "4 O at 2.02 to 2.15 Å and 1 Cl at 2.54 Å", "B1": "3 O at 1.37 Å", "B2 and B3": "4 O at 1.43 to 1.55 Å", "O1": "3 B at 1.55 Å", "O2, O3, O4 and O5": "2 B at 1.37 to 1.51 Å (116 to 122° apart) and 1 Fe at 2.02 to 2.15 Å", "Cl": "3 Fe at 2.54 Å"}, "shortest_distances_of_other_pairs_Å": {"Fe–Fe": 3.83}, "lowest_mixture_of_other_formulas": [{"formula": "Fe4B6O13", "space_group": "I-42m", "share_of_atoms": 0.599, "formation_energy_eV_per_atom": -2.291, "structure_is_by_analogy": true}, {"formula": "B2O3", "space_group": "P3_121", "share_of_atoms": 0.339, "formation_energy_eV_per_atom": -2.632, "structure_is_from": "the Materials Project"}, {"formula": "FeCl2", "space_group": "C2/m", "share_of_atoms": 0.062, "formation_energy_eV_per_atom": -1.209, "structure_is_from": "the Materials Project"}], "energy_above_that_mixture_meV_per_atom": -53}, "measured": ["Measured at an unlisted temperature: a = 8.623 Å and c = 21.050 Å (Mendoza-Alvarez et al., Acta Crystallographica C, 1985; COD 9015621). The relaxed volume is 0.4% larger. In the measured cell, the relaxed fractional coordinates put every atom within 0.03 Å of its measured place.", "Measured: density 3.44 g/cm³ (congolite, X-ray).", "Measured: density 3.576 g/cm³ (trigonal boracite, 298 K, from X-ray cell, X-ray diffraction).", "Measured: volume 9.41 Å³/atom (diffraction)."], "notes_on_the_results": {"notes": ["Through its 4 O and 1 Cl, Fe shares corners with 2 Fe (Fe–Cl–Fe 98°) and 8 B. Through its 3 O, B1 shares corners with 3 Fe and 3 B (B–O–B 120°). Through its 4 O, B2 shares corners with 4 Fe and 4 B (B–O–B 116 to 122°). Through its 4 O, B3 shares corners with 3 Fe and 5 B (B–O–B 116 to 122°).", "The formation energy is relative to Fe's fitted energy, α-rhombohedral B, O₂'s fitted energy and Cl₂'s fitted energy.", "The relaxed crystal is itself among the listed phases, one from the Materials Project, and the Materials Project or the COD lists a sample in its space group.", "Occupations of the d shells' natural orbitals, out of 1 for each spin, with U = 2.5 eV on Fe: Fe, majority 1.00 × 3, 0.99 × 2 and minority 0.99, 0.11, 0.05, 0.04, 0.02.", "The electrons with a U may settle in several states, and this is the lowest that a search found in this cell.", "The band gap is indirect, from the zone-boundary point k = (0.5, 0, 0.5) to Γ. The least direct gap lies at Γ. Here k is in the reciprocal axes of the conventional cell."]}, "run_times": {"relaxation_and_ground_state": ["The learned potential PET-OMat, first guess at the structure, which DFT may not use (48 atoms): 13 s on 4 vCPUs (AMD EPYC).", "r²SCAN+U single point, 24 runs (spin-polarised): from 11 s (48 atoms, 16 k-points, light settings) to 3.0 min (48 atoms, 108 k-points) on 16 vCPUs (AMD EPYC), summing to 16 min.", "r²SCAN+U single point (48 atoms, 3×3×3 k-mesh, light settings): 23 s on 4 vCPUs (AMD EPYC).", "r²SCAN+U search for the lowest filling of the orbitals, 2 runs (48 atoms, 9 k-points, spin-polarised, light settings): 67 s to 12 min each on 4 vCPUs (AMD EPYC).", "r²SCAN+U relaxation (48 atoms, 3×3×3 k-mesh, spin-polarised, 7 steps): 48 s on 16 vCPUs (AMD EPYC).", "r²SCAN+U single point with band energies, 2 runs (48 atoms, 108 k-points, spin-polarised): 56 s (bands at 25 k-points) and 86 s (bands at 44 k-points) on 16 vCPUs (AMD EPYC).", "Together these used 6.2 vCPU-hours."]}}